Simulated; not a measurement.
{"formula": "CrIr2Zn2", "space_group": "I4/mmm", "property": "magnetic ordering temperature, exchange couplings and magnons", "method": {"name": "r²SCAN linear response, with a classical Monte Carlo", "program": "The DFT code and UppASD 6.0.2"}, "notes": ["The spins are turned slightly, with all the electrons free to relax, and the energy is mapped on E = −Σ J e·e over pairs of unit vectors, so a positive J favours parallel spins.", "The Curie–Weiss temperature is much rougher than an ordering temperature, and can have the wrong sign where couplings compete.", "A coupling's neighbours are the number of such pairs that an atom of its first site has, on average.", "The values leave out spin–orbit coupling.", "The remaining notes are on the crystal's structure and ground state.", "r²SCAN puts the magnetic metals Cr, Fe and Co too low in energy beside many of their compounds, so one that has been made can seem unstable, most of all where that element is among its competing phases.", "r²SCAN can give a metal moments that are too large, or that the real one lacks, and can choose the wrong order."], "caution": "Some of these results are doubtful; see the notes after them.", "structure": {"cell": {"a": 2.964, "c": 15.418}, "sites": [["Cr", "2a", 0, 0, 0], ["Ir", "4e", 0, 0, 0.3999], ["Zn", "4e", 0, 0, 0.2011]], "relaxed_in": "r²SCAN", "starting_structure": "a calculated one from the Alexandria database"}, "values": {"neel_temperature_K": 183, "mean_field_temperature_K": 315, "curie_weiss_temperature_K": 142, "model_keeps_the_order": true, "magnon_bandwidth_meV": 123, "fastest_magnon_speed_km_per_s": 15, "mean_spins_with_what_they_induce_μB": {"Cr": 2.25}, "chief_couplings": [{"pair": "Cr–Cr", "distance_Å": 2.96, "neighbours": 4, "spins": "opposed", "J_meV": -7.2}, {"pair": "Cr–Cr", "distance_Å": 4.19, "neighbours": 2, "spins": "parallel", "J_meV": 9.6}, {"pair": "Cr–Cr", "distance_Å": 4.19, "neighbours": 2, "spins": "parallel", "J_meV": 5.7}, {"pair": "Cr–Cr", "distance_Å": 5.93, "neighbours": 4, "spins": "parallel", "J_meV": 12.1}, {"pair": "Cr–Cr", "distance_Å": 8.38, "neighbours": 4, "spins": "parallel", "J_meV": -2.4}, {"pair": "Cr–Cr", "distance_Å": 8.89, "neighbours": 4, "spins": "opposed", "J_meV": 5.7}, {"pair": "Cr–Cr", "distance_Å": 9.02, "neighbours": 8, "spins": "opposed", "J_meV": -0.8}, {"pair": "Cr–Cr", "distance_Å": 9.02, "neighbours": 8, "spins": "parallel", "J_meV": -0.4}, {"pair": "Cr–Cr", "distance_Å": 17.79, "neighbours": 4, "spins": "parallel", "J_meV": -1.1}]}, "ground_state": {"method": "r²SCAN", "program": "dft", "energy_above_hull_meV_per_atom": 46, "magnetic_order": "antiferromagnetic"}, "notes_on_the_results": {"notes": ["With all its spins parallel, the crystal lies 64 meV per spin above this order in r²SCAN, which is far more than in the model. So its spins don't follow the model, and none of these values can be relied on.", "In this calculation it is a metal.", "All of one atom's couplings add up to: Cr +84.7 meV. In such a sum each counts as positive where it favours this order. The model fades them out between 12 and 24 Å, and each sum is of the faded ones, though the chief couplings are given whole. Pairs that the crystal's symmetry relates have different couplings in this order, which no Heisenberg model on a rigid lattice would give. The couplings are therefore averaged for all but the magnons, and then add up to: Cr +81.3 meV. In the model, parallel spins lie 22 meV per spin above this order, with the structure held.", "In the model this order is stable against every small turn, so no spiral, canting or other order lies lower.", "Couplings that oppose this order cancel 44% of those that favour it. The Monte Carlo's figure is sensitive to errors in that share.", "The magnons are from linear spin-wave theory without anisotropy. The long waves' speed in the slowest direction couldn't be settled. The higher magnons would be broadened by the electrons' spin flips.", "The response is on a k-mesh of 768 points, with a smearing of 0.1 eV.", "A metal's distant couplings converge slowly. In our test on 142 metals of up to 16 atoms, by the force theorem, a k-mesh 1.5 times as fine, with the couplings faded out by 36 Å, changed the mean-field temperature by a median 1%. It changed those stiffnesses and magnon speeds that we would give as values by a median 3%, and one in ten by over 14%, and it reversed the order's stability against small turns in 9 of the metals.", "The remaining notes are on the crystal's structure and ground state.", "The crystal's relaxation moved far from the starting structure."]}, "run_times": {"this_property": ["r²SCAN single point (10 atoms, 100 k-points, spin-polarised, light settings): 9 s on 4 vCPUs (AMD EPYC).", "r²SCAN single point with exchange couplings (10 atoms, 768 k-points, spin-polarised): 10 min on 16 vCPUs (Intel Xeon).", "UppASD, classical Heisenberg Monte Carlo temperature scan with the model's ground state and spin waves (2 spins and 862 couplings per cell, supercells of some thousands of spins): 7.0 min on 2 vCPUs (AMD EPYC).", "Together these used 3.0 vCPU-hours."]}}